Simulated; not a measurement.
{"formula": "Cu2Ga2TeS3", "space_group": "C2", "property": "second-order optical susceptibility", "method": {"name": "r²SCAN perturbation theory to third order, for the electrons at low frequency with the ions held", "program": "The DFT code, with our own scripts for the figures over directions", "known_error": "In our tests on CdTe, ZnGeP₂, GaAs and ZnO, whose gaps in r²SCAN are under 1.5 eV, the largest entries were 1.2, 1.2, 1.35 and 3.2 times those measured with infrared light (ZnO's by Zu et al., arXiv:2304.14532), and a smaller entry was far rougher."}, "notes": ["The response has local fields but no excitons, and keeps r²SCAN's own gap, which is about 1.0 eV on its k-mesh, though a mesh can miss the band edges.", "d is half of χ⁽²⁾, in Voigt's notation with x along a, y along b and z normal to both. Symmetry, and Kleinman's at low frequency, gives the entries that aren't listed, and all change sign in the inverted crystal.", "A powder's d is Kurtz and Perry's root mean square over orientations, which ignores phase matching. The largest d is a size, without its sign.", "Copper's filled 3d levels lie too high in r²SCAN, which often makes the gap far too narrow, so the electrons' response may be several times too large.", "The values leave out spin–orbit coupling.", "The remaining notes are on the crystal's structure and ground state.", "r²SCAN puts Cu's and Ag's filled d levels too high, so such a compound's gap is typically 0.6 to 1.1 eV too narrow, and can close."], "structure": {"cell": {"a": 12.141, "b": 5.484, "c": 5.513, "beta": 116.31}, "sites": [["Cu", "4c", 0.1382, 0, 0.8629], ["Ga", "4c", 0.1301, 0.5417, 0.3961], ["Te", "2a", 0, 0.2593, 0], ["S", "2b", 0, 0.78, 0.5], ["S", "4c", 0.25, 0.2769, 0.746]], "relaxed_in": "r²SCAN", "starting_structure": "a calculated one from the Open Quantum Materials Database"}, "values": {"powder_d_pm_per_V": 38.9, "largest_d_with_pump_and_harmonic_polarised_alike_pm_per_V": 68.4, "light_polarised_for_that_d": "at θ = 47° from z and φ = 61° from x", "d_pm_per_V": {"d23": -38.1, "d22": -31.9, "d14": -28.6, "d16": 2.22}, "refractive_indices_for_light_polarised": {"at θ = 23° from z and φ = 180° from x": 2.915, "along b": 2.921, "at θ = 67° from z and φ = 0° from x": 2.941}, "miller_ratio_pm_per_V": 0.09}, "ground_state": {"method": "r²SCAN", "program": "dft", "energy_above_hull_meV_per_atom": 42, "magnetic_order": "none"}, "notes_on_the_results": {"notes": ["Miller's ratio is the powder's d over the cube of the mean linear susceptibility. The run bounds its own numerical error at 0.03 pm/V in an entry of d."]}, "run_times": {"this_property": ["r²SCAN DFPT Raman tensors and χ⁽²⁾ with their ground state (8 atoms, 100 k-points, 10×10×10 k-mesh for the density and further k-points of its own for the field's response): 20 min on 16 vCPUs (AMD EPYC)."]}}